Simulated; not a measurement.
{"formula": "Sc2Mn3Ru", "space_group": "P6_3/mmc", "property": "Mössbauer parameters", "of": {"nucleus": "99Ru"}, "method": {"name": "r²SCAN", "program": "dft", "known_error": "In our tests its isomer shifts missed 11 measured ones by 0.06 mm/s on average, of a range of 1.9."}, "notes": ["The parameters are for atoms at rest. Velocities are for the γ ray of 89.4 keV. The coupling is eQVzz, for the excited level's tabulated quadrupole moment Q of +231 mb (Stone, IAEA, INDC(NDS)-0833, 2021).", "The hyperfine field rests on the calculated magnetic order, leaves out its orbital and dipolar parts, which can be as large, and isn't given as a value. In our tests on two oxides, with parallel spins, it was 0.9 and 2.9 times the measured one.", "The isomer shift is against Ru metal, from the density at the nucleus by a straight line that is fitted to the measured shifts of 11 sites. Four of those are complex ions, which we calculated in salts of our own choice. We haven't compared this nucleus's calculated couplings with measured ones.", "The gradients are those of the magnetic state, whose order, uneven filling of the orbitals or slight distortion can give a site a gradient or an asymmetry that the structure's symmetry forbids.", "Where the asymmetry is near 1, the signs and Vzz's axis say little.", "The remaining notes are on the crystal's structure and ground state.", "A non-collinear magnetic order, of which none was calculated, may be lower.", "r²SCAN can give a metal moments that are too large, or that the real one lacks, and can choose the wrong order.", "r²SCAN's large moments on Mn made several metals' volumes over 5% too large in our tests."], "caution": "The crystal's structure or ground state is in some doubt; see the notes after the results.", "values": {"sites": {"Ru": {"isomer_shift_mm_per_s": 0.1, "quadrupole_coupling_mm_per_s": -0.51, "Vzz_1e21_V_per_m2": -6.55, "asymmetry": 0.95, "Vzz_axis": "at 42° to its shortest bond (to Mn)", "contact_hyperfine_field_T": null}}}, "structure": {"cell": {"a": 5.121, "c": 8.595}, "sites": [["Sc", "4f", "1/3", "2/3", 0.0616], ["Mn", "6h", 0.8302, 0.6604, 0.25], ["Ru", "2a", 0, 0, 0]], "relaxed_in": "r²SCAN", "starting_structure": "a calculated one from the Alexandria database"}, "ground_state": {"method": "r²SCAN", "program": "dft", "energy_above_hull_meV_per_atom": 3, "magnetic_order": "antiferromagnetic", "kind_of_order_is_decided_in_this_method": false}, "notes_on_the_results": {"notes": ["At Ru the calculation gives a contact hyperfine field of zero.", "By Löwdin's projections, Ru's d orbitals hold 7.61 electrons, and dxy + dx²−y² − (dxz + dyz)/2 − dz² is +0.02, with z along the axis of Vzz. These counts move charge from anions to cations, so they compare only between sites with like neighbours, and to about 0.03 electron. A positive imbalance makes Vzz more positive, but uneven p orbitals, which aren't counted, often outweigh it.", "The remaining notes are on the crystal's structure and ground state.", "The magnetic order is undecided, since the lowest states are too close to rank with confidence.", "In its magnetic order, a distortion strains the crystal by up to 2.7% and shifts atoms by up to 0.08 Å, which is averaged out in the structure that is given."]}, "run_times": {"this_property": ["r²SCAN single point with electric field gradients, 2 runs (12 atoms, spin-polarised): 41 s (500 k-points) and 2.7 min (960 k-points) on 16 vCPUs.", "r²SCAN single point (12 atoms, 600 k-points, spin-polarised): 66 s on 16 vCPUs (AMD EPYC).", "Together these used 72 vCPU-minutes."]}}